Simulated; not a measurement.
{"formula": "SrMoO4", "space_group": "I4_1/a", "property": "the electronic and static permittivities, Born charges and optical vibrations at Γ", "method": {"name": "the dielectric response, starting from the crystal as relaxed in HSE06", "program": "our DFT code", "run_in": "HSE06", "as_run": ["Our DFT code calculated the response to a field and the vibrations at Γ by perturbation theory in HSE06, for the relaxed crystal. The force constants come from a coarser k-mesh than usual, and are corrected by the change that r²SCAN shows between the two."], "by_quantity": ["birefringence: HSE06, of the electrons alone, at long wavelengths; in size", "refractive index: HSE06, of the electrons alone, at long wavelengths"], "in_general": "Perturbation theory gives the electronic permittivity and, except in most magnets, the Born charges. Where it can't take the ground state's functional, another stands in. Harmonic vibrations give the ions' part. Against measurements, r²SCAN's electronic permittivity was typically 5% off (HSE06's 2%), at worst 31% high or 66% low, and the top frequency 3%. Across 120 crystals, r²SCAN's static permittivity was typically 4% off below 20, and 21% above. Our DFT code gives the electrons' response and force constants. A repeat uses VASP. Our own scripts take slopes where runs give only forces or Berry phases, impose symmetry and sum rules, find the modes, and apply Gonze and Lee's formulas."}, "notes": ["Our DFT code calculated the response to a field and the vibrations at Γ by perturbation theory in HSE06, for the relaxed crystal. The force constants come from a coarser k-mesh than usual, and are corrected by the change that r²SCAN shows between the two."], "values": {"electronic_permittivity": 3.27, "static_permittivity": 9.6, "refractive_index": 1.808, "birefringence": 0.001, "lowest_optical_vibration_at_Γ_in_cm⁻¹": 99, "highest_vibration_at_Γ_without_the_longitudinal_shift_in_cm⁻¹": 933, "highest_vibration_at_Γ_with_the_longitudinal_shift_in_cm⁻¹": 942}, "structure": {"origin_choice": 2, "cell": {"a": 5.421, "c": 12.056}, "sites": [["Sr", "4a", 0, 0.25, 0.125], ["Mo", "4b", 0, 0.25, 0.625], ["O", "16f", 0.1337, 0.0141, 0.7054]], "relaxed_in": "HSE06", "starting_structure": "a measured one from the Crystallography Open Database"}, "notes_on_the_results": {"notes": ["Electronic permittivity ε∞, with the ions held: 3.27 in the plane of a and b and 3.26 along c, with a mean of 3.27. Well below the gap and above the vibrations, the mean gives a refractive index of 1.808, and the birefringence is 0.001, with the lower index for a field along c.", "Born charges in e, as means over directions: Sr +2.87, Mo +4.35, O −1.81 (principal values −3.33, −1.12 and −0.97).", "Static permittivity, with the ions free and the cell held: 10.2 in the plane of a and b and 8.28 along c, with a mean of 9.58. Of the 6.31 that the ions add to the mean, 2.83 comes from the vibration at 131 cm⁻¹ (kinetic energy 59% O and 36% Sr), 0.98 from that at 141 cm⁻¹ (64% Sr, 26% Mo and 10% O) and 0.89 from that at 154 cm⁻¹ (55% O, 29% Sr and 16% Mo). The polar vibrations' mean frequency, weighted by what each adds and taken over inverse squares, is 156 cm⁻¹.", "Optical vibrations at Γ, without the longitudinal shift, run from 99 to 933 cm⁻¹, and number 33. The lowest one's kinetic energy is 63% Mo, 23% O and 15% Sr, and the highest one's 100% O. With the field that a long polar wave brings, the highest frequency in any direction is 942 cm⁻¹, and that vibration's kinetic energy is 79% O and 21% Mo."]}, "run_times": {"this_calculation": ["Our DFT code, HSE06 DFPT Γ-point phonons with their ground state (12 atoms, 32 k-points): 4.9 min on 16 vCPUs (AMD EPYC).", "Our DFT code, r²SCAN DFPT Γ-point phonons with their ground state, 2 runs (12 atoms): 44 s (32 k-points) and 79 s (75 k-points) on 16 vCPUs (Intel Xeon).", "Our DFT code, HSE06 single point (12 atoms, 16 k-points): 8 s on 16 vCPUs (AMD EPYC).", "Our DFT code, HSE06 DFPT permittivity and Born charges with their ground state (12 atoms, 16 k-points): 3.7 min on 16 vCPUs (Intel Xeon).", "Together these used 2.9 vCPU-hours."]}}